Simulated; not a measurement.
{"formula": "Mg2Ag7Zn2", "space_group": "Imm2", "property": "plasma frequency and Fermi velocity", "method": {"name": "r²SCAN", "program": "The DFT code and BoltzTraP2 26.3.1", "known_error": "In our tests on 28 metals, its plasma frequencies missed the measured ones by 13% in the median and were mostly too high, most of all in the magnets Fe and FeSn, at 1.7 and 2.6 times the measured."}, "notes": ["BoltzTraP2 interpolated the bands from 3306 irreducible k-points. The sums over the Fermi surface are at 300 K, without spin–orbit coupling. The plasma frequency is Drude's, unscreened. All electrons are taken to have one mean free path λ, which isn't calculated. Correlations that make electrons heavier are left out."], "values": {"plasma_frequency_eV": 6.82, "rms_fermi_velocity_1e5_m_per_s": 10.8, "resistivity_times_mean_free_path_1e-16_ohm_m2": 11.8, "lowest_plasma_frequency_eV": 6.04, "highest_plasma_frequency_eV": 7.26, "resistivity_times_mean_free_path_along_best_axis_1e-16_ohm_m2": 10.5, "resistivity_times_mean_free_path_along_worst_axis_1e-16_ohm_m2": 14.8}, "structure": {"cell": {"a": 4.48, "b": 12.61, "c": 6.724}, "sites": [["Mg", "4d", 0, 0.2059, 0], ["Ag", "2a", 0, 0, 0.1852], ["Ag", "4d", 0, 0.1562, 0.4991], ["Ag", "4d", 0, 0.3612, 0.7089], ["Ag", "4d", 0, 0.3717, 0.2927], ["Zn", "2a", 0, 0, 0.7781], ["Zn", "2b", 0, 0.5, 0.9911]], "relaxed_in": "r²SCAN", "starting_structure": "a calculated one from the Alexandria database"}, "ground_state": {"method": "r²SCAN", "program": "dft", "energy_above_hull_meV_per_atom": 65, "magnetic_order": "none"}, "notes_on_the_results": {"notes": ["The plasma frequency is 7.26 eV along c, 7.09 along a and 6.04 along b, with a root mean square of 6.82. On their own k-mesh, these sums have 0.26 states per eV and atom at the Fermi level.", "The resistivity times λ is 10.5 × 10⁻¹⁶ Ω m² along c, 10.9 along a and 14.8 along b, with a harmonic mean of 11.8."]}, "run_times": {"this_property": ["r²SCAN single point with band energies, 13 runs (11 atoms, 240 k-points): from 13 s (bands at 77 k-points) to 42 s (bands at 826 k-points) on 16 vCPUs (AMD EPYC), summing to 6.7 min.", "BoltzTraP2, band interpolation and Boltzmann transport, 4 runs (11 atoms, 7 bands): from 14 s (188 irreducible k-points) to 22 s (1,178 irreducible k-points) on 4 vCPUs (AMD EPYC), summing to 73 s.", "BoltzTraP2, band interpolation and Boltzmann transport (11 atoms, 7 bands, 3,306 irreducible k-points): 42 s on 32 vCPUs (AMD EPYC).", "Together these used 2.2 vCPU-hours."]}}